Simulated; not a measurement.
{"formula": "Mn4Pd5Au", "space_group": "C2/m", "property": "Mössbauer parameters", "of": {"nucleus": "197Au"}, "method": {"name": "r²SCAN", "program": "dft", "known_error": "Those of linear gold(I) were 11 to 38% too small, and those of square-planar gold(III) up to 1.9 mm/s off, most of all where the measured one is near zero. These runs use the DFT code's usual PAW data, as the ground state did."}, "notes": ["The hyperfine field rests on the calculated magnetic order, leaves out its orbital and dipolar parts, which can be as large, and isn't given as a value. It has hardly been tested at this nucleus, and may be several times off.", "Spin–orbit coupling is left out, which can move the gradients at and beside Au. In our tests it moved some heavy elements' by next to nothing, and Bi's in Bi₂Se₃ by over half.", "The gradients are those of the magnetic state, whose order, uneven filling of the orbitals or slight distortion can give a site a gradient or an asymmetry that the structure's symmetry forbids.", "Where the asymmetry is near 1, the signs and Vzz's axis say little.", "The line was fitted to shifts from −1.47 to +2.45 mm/s, so one outside that range may be further off.", "The remaining notes are on the crystal's structure and ground state.", "r²SCAN can give a metal moments that are too large, or that the real one lacks, and can choose the wrong order.", "r²SCAN's large moments on Mn made several metals' volumes over 5% too large in our tests."], "values": {"sites": {"Au": {"isomer_shift_mm_per_s": null, "quadrupole_splitting_mm_per_s": 1.5, "Vzz_1e21_V_per_m2": 12.6, "asymmetry": 0.91, "Vzz_axis": "at 70° to its shortest bond (to Pd)", "contact_hyperfine_field_T": null}}}, "structure": {"cell": {"a": 14.159, "b": 4.009, "c": 5.479, "beta": 104.45}, "sites": [["Mn", "4i", 0.2013, 0, 0.6095], ["Mn", "4i", 0.4022, 0, 0.1732], ["Pd", "2a", 0, 0, 0], ["Pd", "4i", 0.2046, 0, 0.1124], ["Pd", "4i", 0.3938, 0, 0.6749], ["Au", "2c", 0, 0, 0.5]], "relaxed_in": "r²SCAN", "starting_structure": "a calculated one from the Alexandria database"}, "ground_state": {"method": "r²SCAN", "program": "dft", "energy_above_hull_meV_per_atom": 15, "magnetic_order": "antiferromagnetic"}, "notes_on_the_results": {"notes": ["The parameters are for atoms at rest. Velocities are for the γ ray of 77.3 keV. The splitting has the sign of eQVzz, for the ground level's tabulated quadrupole moment Q of +547 mb (Stone, IAEA, INDC(NDS)-0833, 2021).", "At Au the isomer shift comes out as +2.85 mm/s.", "At Au the calculation gives a contact hyperfine field of size 49.7 T.", "By Löwdin's projections in the DFT code, Au's d orbitals hold 9.69 electrons, and dxy + dx²−y² − (dxz + dyz)/2 − dz² is +0.01, with z along the axis of Vzz. These counts move charge from anions to cations, so they compare only between sites with like neighbours, and to about 0.03 electron. A positive imbalance makes Vzz more positive, but uneven p orbitals, which aren't counted, often outweigh it.", "The isomer shift is against a source in Pt, from the density at the nucleus by a straight line that is fitted to the measured shifts of 12 sites. It misses those by nearly a fifth of their range, so the shift isn't given as a value."]}, "run_times": {"this_property": ["r²SCAN single point with electric field gradients (20 atoms, 640 k-points, spin-polarised): 4.1 min on 16 vCPUs (Intel Xeon).", "r²SCAN single point with electric field gradients on a coarser k-mesh as a check (20 atoms, 288 k-points, spin-polarised): 96 s on 16 vCPUs (Intel Xeon).", "r²SCAN single point (20 atoms, 288 k-points, spin-polarised): 84 s on 16 vCPUs (AMD EPYC).", "Together these used 1.9 vCPU-hours."]}}